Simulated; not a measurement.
{"fragment": "ZnCl2", "formula": "ZnCl2", "face": "Cu(111)", "about": "Part of a network of reactions for the thermal atomic layer deposition of Cu on itself. The slab was cut from the crystal at rev-vdW-DF2's lattice (a = 3.608 Å), and is 6.2 Å thick, with its lowest 50% of atoms held. In rev-vdW-DF2's tests of this slab with Cl, CO and an adatom, a finer k-mesh than the energies' moved an energy of adsorption by up to 0.02 eV (1.4%), a wider cell (where the site was the same) by 0.03 eV (2.2%), and more held layers by 0.04 eV (3.0%), where the percentages are of those energies' mean size.", "method": "Plane-wave PAW DFT. rev-vdW-DF2 made the structures and vibrations, from starts that learned potentials proposed, and r²SCAN+rVV10, optB88-vdW and RPBE are single points on those structures. optB88-vdW is close kin to rev-vdW-DF2, so their agreement shows little, and RPBE has no dispersion, so it binds large fragments too weakly. A star marks what is adsorbed. Each fragment is alone in its cell on a clean face, where a film that grows is crowded and rough. Energies are electronic, with no zero-point energy unless they say so. The slab is Cu64, with its lowest 32 atoms held, in a cell of 0.90 nm² by 22.5 Å, with a dipole correction. Its k-mesh is 2×2 shifted for structures and 4×4 shifted for energies, which are extrapolated from a Gaussian smearing of 0.2 eV. Each energy had a search for lower electronic states. rev-vdW-DF2's also tested for a magnet, and the other methods have spin only where it found one. Free molecules and solids were relaxed in rev-vdW-DF2 too, in cells and meshes of their own, and each method has one cutoff for them and the slab. Atoms count as bonded within 1.22 times the sum of their covalent radii plus 0.1 Å, and hollows of different stacking aren't told apart. Wavenumbers are with the slab held still, so by the reduced mass the stretch of a bond to one of its atoms is too low, by up to about half where that atom is much the lighter.", "search": "The learned potential PET-MAD relaxed 112 starts, which were made by docking it at random sites. It then tried 64 changes to the lowest. Another learned potential relaxed 144 more starts. DFT relaxed 4 of the proposed structures.", "known_errors": ["Against 9 binding energies of H, O and small molecules on Ru, Rh and Ir, derived from measurements, the mean absolute error was 0.33 eV (29% of the mean size) in rev-vdW-DF2, 0.49 (43%) in r²SCAN+rVV10, 0.33 (29%) in optB88-vdW and 0.29 (25%) in RPBE. In rev-vdW-DF2, all of them were too strong. RPBE's error is mostly that of NH₃ and two alkanes, which it binds too weakly or not at all. In rev-vdW-DF2, 7 differences between them of over 0.2 eV (0.61 on average) were 25% off, and 100% had the right sign. So rev-vdW-DF2 missed our pass mark (0.2 eV and 25%, with differences under 50% off and 85% right in sign). Trends between faces are barely tested. No measured case had a halogen, a precursor or a large ligand, or was on Mo or a compound.", "In all 26 whole reactions that were checked against tabulated enthalpies (of metal halides, carbonyls and RuO₄), all four methods put the way from the gaseous precursor to the film too far uphill, by a mean 1.6 to 1.9 eV a molecule (47% to 57% of the mean size). Their spread doesn't show this error, and how it's shared among the steps is unknown.", "A random 75 early fragments were searched again, about three times as hard and from another seed. In rev-vdW-DF2 that found a state over 0.1 eV lower (3% of a mean formation energy) in 6 of them, by at most 0.8 eV. The larger ones among them had had about 50 to 65 starts on PET-MAD, where later ones have 112."], "first_starts_that_became_something_else_on_PET-MAD": {"ZnCl* + Cl*": 52, "Zn* + 2 Cl*": 25}, "adsorption_energy_eV": {"reaction": "ZnCl2(g) → ZnCl2*", "rev-vdW-DF2": -1.26, "r²SCAN+rVV10": -1.69, "optB88-vdW": -1.33, "RPBE": -0.25, "range": "1.44 eV, 127% of their mean size (0.43 eV without RPBE)", "signs": "agree"}, "formation_energy_eV": {"reaction": "Zn(solid) + 2 HCl(g) → ZnCl2* + H2(g)", "rev-vdW-DF2": -2.06, "r²SCAN+rVV10": -2.42, "optB88-vdW": -2.21, "RPBE": -1.31, "range": "1.11 eV, 55% of their mean size (0.36 eV without RPBE)", "signs": "agree"}, "desorption": {"about": "Whole, by detailed balance with an ideal gas, assuming that every collision sticks with no barrier, on 15 sites a nm². It may react sooner. The adsorbate's atoms vibrate harmonically on a rigid slab, with imaginary modes and those under 50 cm⁻¹ raised to that, which understates the entropy of what is loosely bound.", "°C": [200, 300, 400], "rev-vdW-DF2_zero_point_change_on_adsorbing_eV": 0.0, "free_energy_of_adsorption_at_10_Pa_eV": {"rev-vdW-DF2": [-0.15, 0.08, 0.3], "r²SCAN+rVV10": [-0.57, -0.35, -0.13], "optB88-vdW": [-0.22, 0.01, 0.23], "RPBE": [0.87, 1.09, 1.31]}, "log10_rate_constant_per_s": {"rev-vdW-DF2": [2.3, 4.5, 6.0], "r²SCAN+rVV10": [-2.2, 0.8, 2.8], "optB88-vdW": [1.5, 3.9, 5.5], "RPBE": [13.1, 13.4, 13.6], "range": [15.3, 12.6, 10.8], "range_without_RPBE": [4.5, 3.7, 3.2]}}, "in_rev-vdW-DF2": {"bonded": "Zn to 3 Cu; Cl to 1 Cu (×2)", "bonds_to_the_slab_Å": {"Zn1–Cu(s)": [2.47, 2.5, 2.5], "Cl2–Cu(s)": [2.45], "Cl3–Cu(s)": [2.45]}, "own_bonds_Å": {"Zn1–Cl2": 2.32, "Zn1–Cl3": 2.32}, "bader_charge_e": -0.41, "bader_charges_e": {"Zn1": 0.65, "Cl2": -0.53, "Cl3": -0.53}, "work_function_eV": {"clean": 5.02, "with_it": 5.33}, "d_band_centre_of_the_bonded_atoms_when_clean_eV": -2.44, "largest_move_of_a_slab_atom_Å": 0.17, "wavenumbers_cm-1": "39 45 52 71 103 127 150 235 265", "poses_and_their_eV_above_it_on_the_structures_mesh": [["Zn to 3 Cu; Cl to 1 Cu (×2)", 0.0], ["Zn to 3 Cu; Cl to 1 Cu (×2)", 0.02]], "structure_Å": "Zn1 0.00 0.00 1.91; Cl2 0.11 2.23 2.53; Cl3 -1.87 -1.22 2.53; Cu(s) 0.20 -1.57 -0.03; Cu(s) -1.17 0.67 -0.15; Cu(s) 1.45 0.61 -0.03; Cu(s) 0.15 2.84 0.16; Cu(s) -2.39 -1.56 0.16"}, "doubts": ["Some of these results are doubtful; see the notes after them."], "notes_on_the_results": {"doubts": ["In DFT 1 of its 4 starts didn't stay whole, and the lowest of those became ZnCl* + Cl*, so this minimum may be a high and short-lived one, whose energy is no guide to how strongly the face binds it."]}, "run_times": ["a search for a fragment's poses with the learned potential PET-MAD (67 atoms): 402 s on 16 vCPUs (Intel Xeon).", "relaxations with a learned potential, and not DFT (67 atoms): 9 s on one shared H100.", "rev-vdW-DF2 relaxation of a slab, 5 runs (64 to 67 atoms): 33 to 211 s each on 16 vCPUs (AMD EPYC, Intel Xeon).", "rev-vdW-DF2 single point on a slab, with a search for lower electronic states, 3 runs (64 to 67 atoms): 61 to 596 s each on 16 vCPUs (AMD EPYC, Intel Xeon).", "r²SCAN+rVV10 single point on a slab, with a search for lower electronic states, 2 runs (64 to 67 atoms): 156 to 234 s each on 16 vCPUs (AMD EPYC).", "optB88-vdW single point on a slab, with a search for lower electronic states, 2 runs (64 to 67 atoms): 51 to 172 s each on 16 vCPUs (AMD EPYC, Intel Xeon).", "RPBE single point on a slab, with a search for lower electronic states, 2 runs (64 to 67 atoms): 33 to 42 s each on 16 vCPUs (AMD EPYC).", "rev-vdW-DF2 force constants of an adsorbate by finite differences in the DFT code (67 atoms): 348 s on 16 vCPUs (Intel Xeon)."]}